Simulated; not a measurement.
{"formula": "LiTlZnBr4", "space_group": "P2_1/m", "property": "Bader charges", "method": {"name": "r²SCAN+rVV10, with Bader's analysis of the density", "program": "our DFT code", "known_error": "In our tests on over 100 crystals, our DFT code's and VASP's mean charges of an element differed by 0.01 e in the median, and by about 0.3 e at most, in perchlorates, where our DFT code's match a calculation with all the electrons."}, "notes": ["A Bader charge is not an oxidation state: in a salt it's usually smaller, and in an alloy it also counts how the atoms share the space.", "Our own script averages the atoms' charges, and gives any maximum of the density on a bond between two like atoms of a non-metal or metalloid to those atoms.", "The values leave out spin–orbit coupling.", "The remaining notes are on the crystal's structure and ground state.", "Without spin–orbit coupling, the gap in r²SCAN+rVV10 of a halide of Tl or Pb is typically about 10% too narrow.", "With spin–orbit coupling a gap in r²SCAN+rVV10 is usually too narrow, so it needn't be nearer the real one than the gap without."], "structure": {"cell": {"a": 6.4, "b": 7.384, "c": 8.751, "beta": 105.23}, "sites": [["Li", "2e", 0.2048, 0.25, 0.3532], ["Tl", "2e", 0.2875, 0.25, 0.932], ["Zn", "2e", 0.6982, 0.25, 0.3271], ["Br", "2e", 0.8697, 0.25, 0.1075], ["Br", "2e", 0.9912, 0.25, 0.5592], ["Br", "4f", 0.446, 0.0007, 0.2781]], "relaxed_in": "r²SCAN+rVV10", "starting_structure": "a calculated one from the Alexandria database"}, "values": {"mean_charges_e": {"Li": 0.9, "Tl": 0.73, "Zn": 1.01, "Br": -0.66}, "mean_basin_volumes_Å3": {"Li": 4.1, "Tl": 31.8, "Zn": 13.2, "Br": 37.6}}, "ground_state": {"method": "r²SCAN+rVV10", "program": "our DFT code", "energy_above_hull_meV_per_atom": 34, "magnetic_order": "none"}, "run_times": {"this_property": ["Our DFT code, r²SCAN+rVV10 single point with Bader charges (14 atoms, 120 k-points): 12 s on 16 vCPUs (Intel Xeon)."]}}